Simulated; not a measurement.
{"formula": "AgCd2(PO4)2", "space_group": "P-1", "property": "magnetic ground state among collinear orders", "method": {"name": "r²SCAN", "program": "dft", "known_error": "On insulators without a U in our tests, it told rightly whether a magnet has a net moment or is an antiferromagnet in 124 of 135, missed measured ordered moments by 0.4 μB on average, and gave an order to 9 of 22 that really have none. Its competing phases and elements may have used any of our builds. Put on one zero, their energies agreed within 0.13 meV per atom in nine of ten, but about one magnetic run in fifty ended in another state."}, "notes": ["The moments are spins alone, and a site's is that within a sphere whose radius is about 0.4 of its atom's shortest bond.", "A label such as O2 counts that element's sites, in the structure's order."], "caution": "Some of these results are doubtful; see the notes after them.", "structure": {"cell": {"a": 5.011, "b": 5.698, "c": 6.777, "alpha": 75.27, "beta": 85.8, "gamma": 68.2}, "sites": [["Ag", "1a", 0, 0, 0], ["Cd", "2i", 0.2951, 0.2737, 0.3121], ["P", "2i", 0.3666, 0.335, 0.7807], ["O", "2i", 0.1817, 0.6129, 0.6725], ["O", "2i", 0.2433, 0.2383, 0.9891], ["O", "2i", 0.3333, 0.6627, 0.1768], ["O", "2i", 0.3923, 0.1431, 0.6488]], "relaxed_in": "r²SCAN", "starting_structure": "a calculated one from the Open Quantum Materials Database"}, "values": {"magnetic_order": "antiferromagnetic", "kind_of_order_is_decided_in_this_method": true, "net_moment_μB_per_formula_unit": 0.0, "site_moments_μB": {"Ag": [0.48, -0.48], "O2": [0.09, -0.09], "O3": [0.09, -0.09]}, "list_of_orders": [{"order": "the ground state's order (spins opposed in none of the Ag–Ag pairs at 5.01 Å, all at 5.70 Å and all at 6.78 Å)", "energy_meV_per_magnetic_atom": -2.3}, {"order": "spins opposed in none of the Ag–Ag pairs at 5.01 Å, all at 5.70 Å and none at 6.78 Å", "energy_meV_per_magnetic_atom": -2.2}, {"order": "spins opposed in none of the Ag–Ag pairs at 5.01 Å, none at 5.70 Å and all at 6.78 Å", "energy_meV_per_magnetic_atom": 0.0}, {"order": "parallel spins", "energy_meV_per_magnetic_atom": 0}, {"order": "spins opposed in all of the Ag–Ag pairs at 5.01 Å, all at 5.70 Å and all at 6.78 Å", "energy_meV_per_magnetic_atom": 0.9}]}, "ground_state": {"method": "r²SCAN", "program": "dft", "energy_above_hull_meV_per_atom": 3}, "notes_on_the_results": {"notes": ["By their coarse meshes of k-points, the list's energies can be several meV off.", "Spins are parallel out to 5.01 Å, and opposed in all of the Ag–Ag pairs at 5.70 Å and in all at 6.03 Å. The spins form alternating (011) layers, 4.6 Å apart.", "This is the lowest state found from nine collinear starts. The list's distances and energies, per Ag, are from rougher runs with fewer k-points, on the structure relaxed from parallel spins. With the full k-points, and relaxed only where that promised a gain, this state lies 2.3 meV per Ag below parallel spins. Relaxing this order promised next to no gain, so its structure is the one to which the parallel start relaxed. The list leaves out further states, from +1.0 up.", "Without a U, the gap in r²SCAN of a compound with moments on an open d shell can be several times too narrow."]}}